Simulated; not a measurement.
{"formula": "CaMgZn11", "space_group": "C2/m", "property": "plasma frequency and Fermi velocity", "method": {"name": "r²SCAN", "program": "The DFT code and BoltzTraP2 26.3.1", "known_error": "In our tests on 28 metals, its plasma frequencies missed the measured ones by 13% in the median and were mostly too high, most of all in the magnets Fe and FeSn, at 1.7 and 2.6 times the measured."}, "notes": ["BoltzTraP2 interpolated the bands from 6280 irreducible k-points. The sums over the Fermi surface are at 300 K, without spin–orbit coupling. The plasma frequency is Drude's, unscreened. All electrons are taken to have one mean free path λ, which isn't calculated. Correlations that make electrons heavier are left out."], "values": {"plasma_frequency_eV": 5.7, "rms_fermi_velocity_1e5_m_per_s": 8.63, "resistivity_times_mean_free_path_1e-16_ohm_m2": 13.9, "lowest_plasma_frequency_eV": 5.11, "highest_plasma_frequency_eV": 6.65, "resistivity_times_mean_free_path_along_best_axis_1e-16_ohm_m2": 11.3, "resistivity_times_mean_free_path_along_worst_axis_1e-16_ohm_m2": 16.3}, "structure": {"cell": {"a": 5.242, "b": 12.522, "c": 6.808, "beta": 111.91}, "sites": [["Ca", "2a", 0, 0, 0], ["Mg", "2c", 0, 0, 0.5], ["Zn", "2d", 0, 0.5, 0.5], ["Zn", "4e", 0.25, 0.25, 0], ["Zn", "8j", 0.1008, 0.388, 0.2171], ["Zn", "8j", 0.1849, 0.1802, 0.351]], "relaxed_in": "r²SCAN", "starting_structure": "a calculated one from the Alexandria database"}, "ground_state": {"method": "r²SCAN", "program": "dft", "energy_above_hull_meV_per_atom": 82, "magnetic_order": "none"}, "notes_on_the_results": {"notes": ["The plasma frequency is 6.65 eV at 8° from a, 5.21 along b and 5.11 at 8° from the normal to the ab plane, with a root mean square of 5.70. On their own k-mesh, these sums have 0.27 states per eV and atom at the Fermi level.", "The resistivity times λ is 11.3 × 10⁻¹⁶ Ω m² at 10° from a, 15.3 along b and 16.3 at 10° from the normal to the ab plane, with a harmonic mean of 13.9."]}, "run_times": {"this_property": ["r²SCAN single point with band energies, 11 runs (13 atoms, 240 k-points): from 14 s (bands at 125 k-points) to 77 s (bands at 2,093 k-points) on 16 vCPUs (AMD EPYC), summing to 7.2 min.", "BoltzTraP2, band interpolation and Boltzmann transport, 4 runs (13 atoms, 7 bands): from 8 s (125 irreducible k-points) to 31 s (2,191 irreducible k-points) on 4 vCPUs (Intel Xeon), summing to 64 s.", "BoltzTraP2, band interpolation and Boltzmann transport (13 atoms, 7 bands, 6,280 irreducible k-points): 1.7 min on 32 vCPUs (AMD EPYC).", "Together these used 2.9 vCPU-hours."]}}